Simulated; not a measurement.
{"formula": "HfNiZn2", "space_group": "Cmcm", "property": "electric field gradients and quadrupole couplings", "method": {"name": "r²SCAN", "program": "our DFT code", "known_error": "In our tests on 74 crystals, 83 quadrupole couplings of various elements lay typically 10% from the measured ones, and within 25% four times in five, though small ones can be far off."}, "notes": ["The gradients are for atoms at rest. Vzz is the tensor's principal value of largest size. A coupling is the size of eQVzz/h, for the isotope's tabulated quadrupole moment Q (Stone, IAEA, INDC(NDS)-0833, 2021). A site's number counts its element's sites in the structure's order.", "Spin–orbit coupling is left out, which can move the gradients at and beside Hf. In our tests it moved some heavy elements' by next to nothing, and Bi's in Bi₂Se₃ by over half.", "The gradient at Ni is less sure than the known error says. In our repeats of gradients over 0.3 × 10²¹ V/m² that passed our other checks, our DFT code's and VASP's sizes differed by over a quarter at 17 of 48 sites of Ni and 12 of 44 of Ir, against 4% of all others."], "caution": "Some of these results are doubtful; see the notes after them.", "values": {"sites": {"Hf": {"Vzz_1e21_V_per_m2": 19.8, "asymmetry": 0.67, "isotope": "177Hf", "quadrupole_coupling_size_MHz": 1616, "highest_NQR_line_MHz": 330}, "Ni": {"Vzz_1e21_V_per_m2": 4.16, "asymmetry": 0.95, "isotope": "61Ni", "quadrupole_coupling_size_MHz": 16.3, "highest_NQR_line_MHz": 9.28}, "Zn1": {"Vzz_1e21_V_per_m2": 8.77, "asymmetry": 0.25, "Vzz_axis": "along a", "isotope": "67Zn", "quadrupole_coupling_size_MHz": 25.9, "highest_NQR_line_MHz": 7.67}, "Zn2": {"Vzz_1e21_V_per_m2": 5.1, "asymmetry": 0.85, "Vzz_axis": "along a", "isotope": "67Zn", "quadrupole_coupling_size_MHz": 15.1, "highest_NQR_line_MHz": 4.08}}}, "structure": {"cell": {"a": 3.106, "b": 19.103, "c": 4.04}, "sites": [["Hf", "4c", 0, 0.1104, 0.25], ["Ni", "4c", 0, 0.3426, 0.25], ["Zn", "4c", 0, 0.4676, 0.25], ["Zn", "4c", 0, 0.7403, 0.25]], "relaxed_in": "r²SCAN", "starting_structure": "a calculated one from the Alexandria database"}, "ground_state": {"method": "r²SCAN", "program": "our DFT code", "energy_above_hull_meV_per_atom": 64, "magnetic_order": "none"}, "notes_on_the_results": {"notes": ["At Hf and Ni, a coarser mesh of k-points may change the gradient by up to a quarter, or by 0.04 × 10²¹ V/m² where it is small.", "Where the asymmetry is near 1, Vzz's sign and axis say little."]}, "run_times": {"this_property": ["Our DFT code, r²SCAN single point with electric field gradients, 2 runs (8 atoms): 24 s (1,600 k-points) and 43 s (3,600 k-points) on 16 vCPUs (Intel Xeon)."]}}